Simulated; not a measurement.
{"formula": "CuCoV4O12", "space_group": "P1", "property": "altermagnetism and spin splitting", "method": {"name": "r²SCAN+U (U = 2.3 eV on Co and 1 eV on V)", "program": "dft", "known_error": "Its classing of a given order agreed with a second analysis for all 137 antiferromagnets in our tests, so it is as sure as the calculated order and structure."}, "notes": ["These values belong to the calculated collinear order, which may well not be the real one, and another order would have others.", "In the calculated order, spins are parallel out to 5.61 Å, and opposed in all of the Co–Cu pairs at 5.66 Å and in none of the Co–Co pairs at 5.84 Å. The real crystal's pattern can be another.", "The remaining notes are on the crystal's structure and ground state.", "r²SCAN binds monovalent Cu in oxides too weakly against divalent Cu and the metal, by about 0.1 eV for each Cu atom in our test against measurement. So it makes Cu₂O unstable against CuO and Cu, though the real one is stable.", "r²SCAN+U can choose the wrong magnetic order, or give one to a crystal that really has none.", "With a U, an order of the d orbitals can distort a crystal far more than it really does."], "caution": "The crystal's structure or ground state is in some doubt; see the notes after the results.", "values": {"is_altermagnet": false, "largest_spin_moment_within_a_sphere_μB": 2.56}, "structure": {"cell": {"a": 5.845, "b": 6.562, "c": 6.577, "alpha": 83.76, "beta": 76.05, "gamma": 75.6}, "sites": [["Cu", "1a", 0, 0, 0], ["Co", "1a", 0.5035, 0.8359, 0.1631], ["V", "1a", 0.0143, 0.5289, 0.8769], ["V", "1a", 0.4853, 0.3073, 0.2942], ["V", "1a", 0.5182, 0.7083, 0.6917], ["V", "1a", 0.9916, 0.1203, 0.4715], ["O", "1a", 0.023, 0.2927, 0.9972], ["O", "1a", 0.1, 0.9509, 0.2739], ["O", "1a", 0.1917, 0.2873, 0.4383], ["O", "1a", 0.3063, 0.5448, 0.7362], ["O", "1a", 0.4227, 0.8832, 0.8756], ["O", "1a", 0.4676, 0.5412, 0.1719], ["O", "1a", 0.5276, 0.833, 0.4597], ["O", "1a", 0.5855, 0.1239, 0.1181], ["O", "1a", 0.6995, 0.2656, 0.4555], ["O", "1a", 0.8141, 0.5635, 0.7085], ["O", "1a", 0.9012, 0.7262, 0.0472], ["O", "1a", 0.983, 0.9986, 0.7068]], "relaxed_in": "r²SCAN+U (U = 2.3 eV on Co and 1 eV on V)", "starting_structure": "a calculated one from the Alexandria database"}, "ground_state": {"method": "r²SCAN+U", "program": "dft", "energy_above_hull_meV_per_atom": 9, "magnetic_order": "antiferromagnetic", "kind_of_order_is_decided_in_this_method": false}, "notes_on_the_results": {"notes": ["It isn't an altermagnet, since a translation takes one spin's atoms to the other's, which makes the two spins' bands the same at every k-point. None of the orders that were searched is one.", "The remaining notes are on the crystal's structure and ground state.", "The crystal's structure is within 0.1 Å of space group C2.", "The crystal's relaxation began in space group C2 with 18 atoms in the primitive cell, and didn't keep that symmetry.", "The magnetic order is undecided, since the lowest states are too close to rank with confidence.", "The gap depends on the order: in r²SCAN+U and on the same k-points, another state, with a net moment of 4.0 μB per formula unit, has a gap that is 0.08 eV narrower.", "The crystal has moments on Cu, which has no U, and in our tests on such compounds the gap in r²SCAN+U was typically a third of HSE06's."]}}